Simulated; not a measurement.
{"formula": "DyPaS4", "space_group": "P2/m", "property": "effective masses", "method": {"name": "r²SCAN+rVV10 without spin–orbit coupling or phonons, as the bare bands' conductivity masses, averaged over each edge's carriers at 300 K", "program": "Our DFT code and BoltzTraP2 26.3.1"}, "notes": ["The layers lie in the bc plane.", "A carrier's mass is the harmonic mean over directions.", "The distance to the next band is the least at one k-point, among the states within 0.1 eV of the edge.", "Real 4f levels, which are left out, can lie within the gap, and then take the place of a band edge.", "In reality an actinide's 5f bands are much changed by spin–orbit coupling and by correlation, which are left out, so the figures for any edge that is made of them are only a rough guide.", "Coordinates of k are in the reciprocal axes of the conventional cell.", "The remaining notes are on the crystal's structure and ground state.", "Few compounds of Pa have been made, so a missing competing phase is likelier than usual.", "Dy is calculated as trivalent, with its 4f electrons held in the core, so their moment and levels are left out. Its PAW file is pslibrary's, regenerated with an added f projector that was set by agreement with VASP.", "The gap in r²SCAN+rVV10 is typically 20 to 30% too narrow, by our tests.", "With spin–orbit coupling a gap in r²SCAN+rVV10 is usually too narrow, so it needn't be nearer the real one than the gap without.", "The ground state's values with spin–orbit coupling are our DFT code's without it, plus the changes that VASP finds in r²SCAN, since our DFT code can't add it with our PAW files that hold 4f electrons in the core."], "caution": "Some of these results are doubtful; see the notes after them.", "structure": {"cell": {"a": 6.131, "b": 4.058, "c": 6.885, "beta": 111.2}, "sites": [["Dy", "1a", 0, 0, 0], ["Pa", "1f", 0, 0.5, 0.5], ["S", "2m", 0.2418, 0, 0.7334], ["S", "2n", 0.2366, 0.5, 0.2535]], "relaxed_in": "r²SCAN+rVV10", "starting_structure": "a calculated one from the Alexandria database"}, "values": {"electron_mass_mₑ": 4.4, "electron_masses_by_direction_mₑ": {"along b": 3.0, "at 8° from c": 4.2, "at 8° from the normal to the bc plane": 9.6}, "electron_mass_within_layers_mₑ": 3.5, "electron_density_of_states_mass_mₑ": 6.5, "effective_density_of_conduction_states_at_300_K_per_cm3": 4.1e+20, "conduction_bottom_at": "zone-boundary point k = (0.5, 0.5, 0)", "distance_to_the_next_conduction_band_eV": 0.01, "hole_mass_mₑ": 1.0, "hole_masses_by_direction_mₑ": {"at 8° from [10−1]": 0.58, "along b": 1.3, "at 15° from [101]": 2.6}, "hole_mass_within_layers_mₑ": 0.87, "hole_density_of_states_mass_mₑ": 2.0, "effective_density_of_valence_states_at_300_K_per_cm3": 6.9e+19, "valence_top_at": "zone-boundary point k = (0, 0, 0.5)", "distance_to_the_next_valence_band_eV": 0.49}, "ground_state": {"method": "r²SCAN+rVV10", "program": "our DFT code", "energy_above_hull_meV_per_atom": 58, "magnetic_order_without_4f_moments": "none"}, "notes_on_the_results": {"notes": ["The remaining notes are on the crystal's structure and ground state.", "The ground state's band edges weren't searched for again with spin–orbit coupling, so its gap with that may be too wide."], "on_the_method": {"known_error": "We have no test on bands as narrow as its electrons', whose masses depend strongly on the functional, and whose real carriers often hop as small polarons."}}, "run_times": {"this_property": ["Our DFT code, r²SCAN+rVV10 single point with band energies (6 atoms, 54 k-points, bands at 100 k-points): 16 s on 4 vCPUs (Intel Xeon).", "Our DFT code, r²SCAN+rVV10 single point with band energies, 4 runs (6 atoms, 54 k-points): from 6 s (bands at 261 k-points) to 20 s (bands at 286 k-points) on 16 vCPUs, summing to 51 s.", "BoltzTraP2, band interpolation and Boltzmann transport (6 atoms, 6 bands, 607 irreducible k-points): 5 s on 4 vCPUs (AMD EPYC).", "Together these used 15 vCPU-minutes."]}}